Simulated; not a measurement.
{"property": "capture of carriers at a defect's level", "host": "wurtzite AlN", "formula": "AlN", "space_group": "P6_3mc", "defect": "Ca on a site of Al next to Ge on a site of Al", "symbol": "Ca_Al–Ge_Al", "level": "(+1/0)", "series": ["Capture at the levels of Ca_Al–Ge_Al in wurtzite AlN", "Capture at the (+1/0) level of Ca_Al in wurtzite AlN, alone and with a neighbouring defect", "Capture at the (+1/0) level of Ge_Al in wurtzite AlN, alone and with a neighbouring defect"], "method": "Every value is calculated by DFT, and not measured, in our plane-wave PAW DFT code. Each is under its method's name: the screened hybrid HSE06; DD-r²SCAN, which is r²SCAN with a share of 1/ε∞ = 0.236 of unscreened exact exchange; the middle-range hybrid HISS; or plain r²SCAN, whose gap is too narrow. The cell has 160 sites, on r²SCAN's lattice, with one mean-value k-point and smooth cutoffs centred on 480 eV (HSE06 and HISS) and 510 eV (DD-r²SCAN and r²SCAN). Each charge's start came from a search of many sites, shapes and spins in r²SCAN and HSE06, on an earlier build. HSE06 relaxed those starts. To find two states that a downhill path joins, one charge's structure is then given the other charge and relaxed. Each method relaxed both states at those spins, and followed each along the line through the minima, with closed shells kept unpolarised. Lower electronic states were searched for at both minima's structures, and not at the other points. The points take a looser SCF tolerance than the default, which moved a test's energy by under 0.2 meV. Where the carrier leaves its orbital on the defect, the difference of the two curves is extended as a straight line. Levels have Kumagai and Oba's correction (Phys. Rev. B 89, 195205), and count from that method's own band edges. The ions beyond the cell are added, as a second vibration that a point charge displaces, to the relaxation energies, Huang–Rhys factors, light, barriers and cross-sections. Cross-sections follow Alkauskas, Yan and Van de Walle (Phys. Rev. B 90, 075202), on each method's anharmonic curves. All take HSE06's electron–phonon coupling with the bands within 26 meV of the edge, uncorrected for the cell's charge, and a point charge's Sommerfeld factor at HSE06's harmonic mean mass. That analysis is by our own code. There is no spin–orbit coupling, dispersion term, vibrational entropy or narrowing of the gap by vibrations.", "lab_check": {"result": "This kind missed most of the marks that were set before it was compared with measurements. Only its levels passed. The figures are HSE06's, mostly for Si, Ge and GaN, and no gate oxide or silicon nitride was checked.", "levels": "Passed in HSE06 and DD-r²SCAN, and missed in the other two. 55 of 57 were found, and missed by 0.13 eV on average (10% of the gap), and by up to 0.67. DD-r²SCAN's missed by 0.13, HISS's by 0.18 and r²SCAN's by 0.28. Differences within a host missed by 0.14 eV, which is 90% of their mean size, though those over 0.2 eV had the right sign in 93% of pairs. The only three in oxides (Ga₂O₃ and ZnO) were all about 0.4 eV too shallow (34 to 71% of their depth). HSE06's gaps of GaN and AlN are 8% too narrow, and the other hybrids' 5 to 16% too wide. Oxides' gaps may be further off.", "relaxation_energies": "Missed. 20 were too large by 0.17 eV on average (53% of the measured mean), as an offset and not a factor, and the other hybrids' were larger still. In GaN about 0.07 eV of that comes from how the measured ones are defined. Changes within a host were good to 28%, and those over 0.1 eV had the right sign in 96% of pairs. Ten phonon energies were 37% too low, largely as they leave out the ions beyond the cell.", "light": "Missed. All 16 energies were too low, by 0.45 eV on average (17%; DD-r²SCAN's missed by 12% and HISS's by 11%) and by up to 1.3 in ZnO, though changes over 0.2 eV within a host all had the right sign. Ten widths in GaN were within 11% on average, but their order was unreliable.", "cross_sections": "Missed badly. 30 of 44 got a value. The 16 that release under three times their relaxation energy were off by a median factor of 10, and by up to 10⁵. The other 14 were off by a median factor of about 6,000, and by up to 10¹⁰ or more, nearly all too low, as were all 7 at attractive centres.", "barriers": "Missed. The cross-sections' own had a value for only 11, which missed by 0.02 eV on average, or as much as their size. Of the 16 classical barriers on the curves, 8 were under 0.1 eV, and the rest were 0.12 to 2.3 eV. So a high barrier or a small cross-section here doesn't show that the real capture is slow."}, "known_error": "A random sample, of 69 levels of 25 defects, was repeated in HSE06 in a cell about twice as large, at one k-point. In gaps over 2 eV the levels moved by 0.3% of the gap on average, the relaxation energies by 1.5% of their mean and the barriers by 5% of theirs. In narrower gaps those were 1.3%, 7% and 27%, the last mostly in a few cases. Cross-sections typically moved under twofold, but at worst by over 10⁵ (in Ge). By the later, fuller set of those repeats, about one in nine distances between the minima, and one in seven Huang–Rhys factors, moved by 10% or more. Searching 26 crossings in all coordinates changed their barriers by about 20% of their mean, and lowered 5 by over 0.1 eV. In a small cell, VASP's HSE06 repeated 172 sums of the two relaxation energies to 0.3% of their mean in the wider gaps, and to 0.5% in the narrower. In one more it ended in another electronic state, and was 55% higher. A barrier that rests on an extended curve is rough. Searching 61 defects again, with three times the random moves, found a lower state at 7 of their 183 stable charges (4%).", "definitions": "Q is the mass-weighted distance along the straight line from the higher charge's minimum (x = 0) to the lower's (x = 1). A charge's relaxation energy is its energy at the other's structure above its own minimum. Its phonon energy is from the cell's curvature along Q about that minimum, and its Huang–Rhys factor counts the phonons in its relaxation. A barrier on the curves is the least classical energy at which the two states meet, with the carrier at its band's edge. Tunnelling or a crossing off the line can make a real activation energy far lower, and a repulsive centre's field adds to it. Marcus's is (released − λ)²/4λ, for the mean relaxation energy λ, where the two are within twofold. A capture is inverted if it releases more than the final charge's relaxation energy. Light's energies are vertical ones, between the level and that band's edge. They're given where they lie in the gap and both charges keep the carrier on the defect, and don't show that it glows. A width is at half height, for a Gaussian. It takes one vibration along the line for all those in the cell, and so is narrower than they would give wherever soft and stiff ones both take part. A cross-section is for direct capture by many phonons alone, into one final structure, and is the coefficient over √(3kT/m), with the density-of-states mass. It leaves out capture through excited or hydrogen-like states, other vibrations, Auger capture and light, so a real one can be far larger. The carrier is taken to be in its band, though many oxides trap holes by themselves. A host's atom between the sites, with an empty site beside it, has sometimes just swung aside by about 1 Å, with its bonds whole. A small v is a vacancy.", "notes_with_values_in_HSE06_unless_they_name_another_method": ["Some of these results are doubtful; see the notes after them."], "band_gap_eV": {"HSE06": 5.59, "DD-r²SCAN": 6.65, "HISS": 6.62, "r²SCAN": 4.91}, "level_above_valence_band_eV": {"HSE06": 0.66, "DD-r²SCAN": 1.2, "HISS": 1.1, "r²SCAN": 0.22}, "distance_between_the_minima_u½Å": {"HSE06": 1.47, "DD-r²SCAN": 1.48, "HISS": 1.47, "r²SCAN": 1.37}, "longest_move_of_an_atom_Å": {"HSE06": 0.14, "DD-r²SCAN": 0.14, "HISS": 0.14, "r²SCAN": 0.13}, "part_of_each_relaxation_energy_from_ions_beyond_the_cell_eV": 0.2, "states": [{"charge": 1, "net_spin_μB": 1, "structure_in_HSE06": "One Ca lies on a 4-fold site of Al, with 5 N at 2.17 to 2.90 Å. One Ge lies on a 4-fold site of Al, with 4 N at 1.81 to 1.88 Å. Those two atoms are 3.25 Å apart.", "relaxation_energy_eV": {"HSE06": 0.71, "DD-r²SCAN": 0.84, "HISS": 0.9, "r²SCAN": 0.45}, "phonon_energy_meV": {"HSE06": 47, "DD-r²SCAN": 49, "HISS": 52, "r²SCAN": 41}, "Huang_Rhys_factor": {"HSE06": 13.0, "DD-r²SCAN": 15.0, "HISS": 15.0, "r²SCAN": 8.0}}, {"charge": 0, "net_spin_μB": 0, "structure_in_HSE06": "One Ca lies on a 4-fold site of Al, with 4 N at 2.18 to 2.24 Å. One Ge lies on a 4-fold site of Al, with 4 N at 1.81 to 1.89 Å. Those two atoms are 3.18 Å apart.", "relaxation_energy_eV": {"HSE06": 0.84, "DD-r²SCAN": 0.9, "HISS": 0.94, "r²SCAN": 0.71}, "phonon_energy_meV": {"HSE06": 51, "DD-r²SCAN": 53, "HISS": 55, "r²SCAN": 48}, "Huang_Rhys_factor": {"HSE06": 14.0, "DD-r²SCAN": 15.0, "HISS": 15.0, "r²SCAN": 12.0}}], "electron_capture": {"reaction": "Ca_Al–Ge_Al(+1) + e⁻ → Ca_Al–Ge_Al(0)", "centre": "attractive", "energy_released_eV": {"HSE06": 4.94, "DD-r²SCAN": 5.45, "HISS": 5.52, "r²SCAN": 4.69}, "barrier_on_the_curves_eV": {"HSE06": "over 2.5", "DD-r²SCAN": "over 2.5", "HISS": "over 2.5", "r²SCAN": "over 2.5"}, "Marcus's_barrier_eV": {"HSE06": "over 2.5", "DD-r²SCAN": "over 2.5", "HISS": "over 2.5", "r²SCAN": "over 2.5"}, "emitted_light_eV": {"HSE06": 4.1, "DD-r²SCAN": 4.55, "HISS": 4.57, "r²SCAN": 3.98}, "its_width_at_0_K_eV": {"HSE06": 0.55, "DD-r²SCAN": 0.57, "HISS": 0.58, "r²SCAN": 0.52}, "absorbed_light_that_frees_the_carrier_eV": {"DD-r²SCAN": 6.29, "HISS": 6.42}, "doubts_on_the_cross_section": "In HSE06 the capture releases over three times its relaxation energy, where one vibration gives far too little, and other routes usually take over. An attractive centre often captures much faster through its hydrogen-like states.", "direct_multiphonon_cross_section_at_300_K_cm²": {"HSE06": "under 1e-24", "DD-r²SCAN": "under 1e-24", "HISS": "under 1e-24", "r²SCAN": "under 1e-24"}, "in_HSE06": {"coupling_eV_per_u½Å": 0.0044, "coupling_taken_at": "Ca_Al–Ge_Al(+1)", "Sommerfeld_factor_at_300_K": 11.0}}, "hole_capture": {"reaction": "Ca_Al–Ge_Al(0) + h⁺ → Ca_Al–Ge_Al(+1)", "centre": "neutral", "energy_released_eV": {"HSE06": 0.66, "DD-r²SCAN": 1.2, "HISS": 1.1, "r²SCAN": 0.22}, "barrier_rests_on_an_extended_curve_in": "HSE06, DD-r²SCAN and HISS", "barrier_on_the_curves_eV": {"HSE06": 0.0, "DD-r²SCAN": 0.05, "HISS": 0.01, "r²SCAN": 0.05}, "Marcus's_barrier_eV": {"HSE06": 0.0, "DD-r²SCAN": 0.03, "HISS": 0.01, "r²SCAN": 0.06}, "emitted_light_eV": {"DD-r²SCAN": 0.36, "HISS": 0.2}, "absorbed_light_that_frees_the_carrier_eV": {"HSE06": 1.49, "DD-r²SCAN": 2.1, "HISS": 2.05, "r²SCAN": 0.93}, "direct_multiphonon_cross_section_at_300_K_cm²": {"HSE06": 1.8e-15, "DD-r²SCAN": 8.2e-16, "HISS": 1.5e-15, "r²SCAN": 8.5e-16}, "its_range_among_the_hybrids_in_decades": 0.3, "in_HSE06": {"coupling_eV_per_u½Å": 0.018, "coupling_taken_at": "Ca_Al–Ge_Al(+1)", "Sommerfeld_factor_at_300_K": 1.0, "coefficient_at_300_K_cm³_per_s": 1.7e-08, "cross_section_cm²": {"150 K": 2.8e-15, "450 K": 1.3e-15}, "its_activation_energy_near_300_K_eV": -0.02}}, "agreement_between_methods": {"the_level_lies": {"in the gap's lower half": "HSE06, DD-r²SCAN, HISS and r²SCAN"}, "the_lower_barrier_on_the_curves_is": {"the hole's": "HSE06, DD-r²SCAN, HISS and r²SCAN"}, "the_electron's_capture_is": {"inverted": "HSE06, DD-r²SCAN, HISS and r²SCAN"}, "the_hole's_capture_is": {"not inverted": "HSE06 and r²SCAN", "inverted": "DD-r²SCAN and HISS"}, "range_of_λ_among_the_hybrids_as_percent_of_its_mean": 17}, "atoms_in_HSE06": {"orbital_that_takes_the_carrier": "By Löwdin's projections at x = 0.5 and one k-point, which can make like atoms differ, it has 65% on N6 (mostly p), 6% on N10 (mostly p) and 5% on N11 (mostly p), and 3% on the half of the atoms that is furthest from the defect.", "bonds_and_near_distances_that_change_most_Å_from_+1_to_0": ["Al1–N6 1.938 → 1.835", "N6–Al2 1.903 → 1.821", "N6–Al3 1.903 → 1.822", "N8–Ca1 2.900 → 2.965", "Al1–N8 1.888 → 1.928", "Al3–N9 1.873 → 1.911"], "columns": "atom | place at x = 0, in Å from the defect's middle | move to x = 1, in Å | moments at x = 0 and 1, in μB | Bader charges likewise", "nearest_atoms": ["Ca1 | -1.63 -0.01 -0.05 | 0.08 0.04 0.05 | 0.07 0.00 | 1.45 1.44", "Ge1 | 1.63 0.01 0.05 | 0.01 -0.01 -0.01 | 0.00 0.00 | 2.13 2.12", "N1 | 0.27 -0.99 -0.62 | 0.03 -0.02 -0.02 | 0.01 0.00 | -2.11 -2.11", "N2 | 3.17 -0.85 -0.54 | 0.01 0.00 0.00 | 0.00 0.00 | -2.22 -2.22", "N3 | 1.59 1.80 -0.54 | -0.01 0.00 0.00 | 0.00 0.00 | -2.21 -2.21", "N4 | 1.60 0.03 1.93 | 0.00 0.00 0.00 | 0.00 0.00 | -2.22 -2.22", "N5 | -1.52 2.08 -0.62 | 0.00 0.04 -0.02 | 0.01 0.00 | -2.38 -2.39", "N6 | -3.45 -1.08 -0.69 | 0.11 0.06 0.05 | 0.65 0.00 | -1.79 -2.39", "N7 | -1.52 0.03 2.18 | 0.01 0.01 0.06 | 0.00 0.00 | -2.39 -2.40", "N8 | -1.52 0.03 -2.95 | 0.01 0.01 -0.02 | 0.01 0.00 | -2.47 -2.48", "Al1 | -3.13 -0.90 -2.59 | 0.00 0.00 0.13 | 0.02 0.00 | 2.48 2.48", "Al2 | -4.75 0.07 0.08 | 0.07 -0.06 -0.04 | 0.02 0.00 | 2.48 2.48", "Al3 | -3.11 -2.79 0.08 | -0.02 0.09 -0.04 | 0.02 0.00 | 2.48 2.48", "N9 | -1.51 -3.53 -0.54 | -0.01 -0.01 0.00 | 0.00 0.00 | -2.48 -2.48", "N10 | -6.22 -0.87 -0.55 | -0.02 0.01 0.01 | 0.05 0.00 | -2.45 -2.48", "N11 | -4.66 -3.59 -0.55 | 0.00 -0.02 0.01 | 0.05 0.00 | -2.45 -2.48"]}, "curves_in_HSE06": {"columns": "x | Q in u½Å | the cell's energy in eV above its own minimum, of Ca_Al–Ge_Al(+1) | of Ca_Al–Ge_Al(0). Brackets mark a point that the curve leaves out, as one charge's electrons are changing their state there or before it, and a dash one that wasn't obtained.", "points": ["-2.21 | -3.26 | 2.584 | 5.744", "-1.60 | -2.35 | 1.389 | 3.915", "-1.03 | -1.52 | 0.593 | 2.484", "-0.50 | -0.73 | 0.140 | 1.390", "0.00 | 0.00 | 0.000 | 0.636", "0.25 | 0.37 | 0.035 | 0.363", "0.50 | 0.74 | 0.140 | 0.163", "0.75 | 1.10 | 0.308 | 0.041", "1.00 | 1.47 | (0.511) | 0.000", "1.46 | 2.15 | (0.750) | 0.145", "1.94 | 2.85 | – | 0.607", "2.41 | 3.55 | – | 1.406", "2.91 | 4.28 | – | 2.605"]}, "host_crystal": {"primitive_cell_Å": ["3.1071 0.0000 0.0000", "-1.5536 2.6908 0.0000", "0.0000 0.0000 4.9789"], "supercell_matrix": [[-4, 0, 0], [1, -2, 2], [2, 5, 0]], "nearest_image_Å": 12.4, "means_over_directions_in_r²SCAN": {"optical_permittivity": 4.24, "static_permittivity": 8.23, "mean_longitudinal_optical_phonon_meV": 113}, "masses_of_one_band_and_valley_in_HSE06": {"electron": {"density_of_states": 0.3, "harmonic_mean": 0.3}, "hole": {"density_of_states": 1.6, "harmonic_mean": 0.64}}}, "notes_on_the_results": {"notes_with_values_in_HSE06_unless_they_name_another_method": ["In HSE06 the carrier changes its orbital on the defect between the minima. The curves keep to one orbital, so barriers beyond that change are less sure."]}, "run_times": ["HSE06 relaxation and search for lower electronic states in our DFT code, 3 runs (160 atoms): 17 to 22 s each on one H100.", "HSE06 in our DFT code: both charges' relaxations, the points of both curves, and the searches for lower electronic states (160 atoms): 130 s on one H100.", "HSE06 relaxation of the perfect supercell, and band edges in the primitive cell, in our DFT code (160 atoms): 16 s on one H200.", "HSE06 electron–phonon couplings with the band edges in our DFT code (160 atoms): 84 s on one H100.", "DD-r²SCAN in our DFT code: both charges' relaxations, the points of both curves, and the searches for lower electronic states (160 atoms): 140 s on one H100.", "DD-r²SCAN relaxation of the perfect supercell, and band edges in the primitive cell, in our DFT code (160 atoms): 17 s on one H200.", "HISS in our DFT code: both charges' relaxations, the points of both curves, and the searches for lower electronic states (160 atoms): 167 s on one H100.", "HISS relaxation of the perfect supercell, and band edges in the primitive cell, in our DFT code (160 atoms): 34 s on one H200.", "r²SCAN in our DFT code: both charges' relaxations, the points of both curves, and the searches for lower electronic states (160 atoms): 392 s on 32 vCPUs (Intel Xeon 6975P-C).", "r²SCAN relaxation of the perfect supercell, and band edges in the primitive cell, in our DFT code (160 atoms): 12 s on one H200."]}